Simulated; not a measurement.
{"formula": "NiCoVS4", "space_group": "Imma", "property": "plasma frequency and Fermi velocity", "method": {"name": "r²SCAN", "program": "The DFT code and BoltzTraP2 26.3.1", "known_error": "In our tests on 28 metals, its plasma frequencies missed the measured ones by 13% in the median and were mostly too high, most of all in the magnets Fe and FeSn, at 1.7 and 2.6 times the measured."}, "notes": ["BoltzTraP2 interpolated the bands from 1166 irreducible k-points. The sums over the Fermi surface are at 300 K, without spin–orbit coupling. The plasma frequency is Drude's, unscreened. All electrons are taken to have one mean free path λ, which isn't calculated. Correlations that make electrons heavier are left out.", "These are the figures of the magnetic order that is given, and can change much with that order.", "The remaining notes are on the crystal's structure and ground state.", "Without a U, r²SCAN can turn an insulating sulfide or selenide with moments into a metal, as r²SCAN did GaV₄S₈ in our tests, though most such metals had no gap in HSE06 either.", "r²SCAN can give a metal moments that are too large, or that the real one lacks, and can choose the wrong order."], "structure": {"cell": {"a": 6.6, "b": 6.871, "c": 9.534}, "sites": [["Ni", "4e", 0, 0.25, 0.6264], ["Co", "4a", 0, 0, 0], ["V", "4c", 0.25, 0.25, 0.25], ["S", "8h", 0, 0.0049, 0.2407], ["S", "8i", 0.2312, 0.25, 0.0011]], "relaxed_in": "r²SCAN", "starting_structure": "a calculated one from the Alexandria database"}, "values": {"plasma_frequency_eV": 2.16, "rms_fermi_velocity_1e5_m_per_s": 2.11, "resistivity_times_mean_free_path_1e-16_ohm_m2": 25.2, "lowest_plasma_frequency_eV": 1.92, "highest_plasma_frequency_eV": 2.47, "resistivity_times_mean_free_path_along_best_axis_1e-16_ohm_m2": 20.3, "resistivity_times_mean_free_path_along_worst_axis_1e-16_ohm_m2": 29.2, "spin_polarisation_of_current_percent": -3}, "ground_state": {"method": "r²SCAN", "program": "dft", "energy_above_hull_meV_per_atom": 65, "magnetic_order": "ferrimagnetic"}, "notes_on_the_results": {"notes": ["The plasma frequency is 2.47 eV along a, 2.04 along b and 1.92 along c, with a root mean square of 2.16.", "The resistivity times λ is 20.3 × 10⁻¹⁶ Ω m² along a, 28.2 along b and 29.2 along c, with a harmonic mean of 25.2.", "The mean plasma frequency is 1.50 eV for the majority spin and 1.55 eV for the minority spin, which add in squares. In these sums the two spins have 0.29 and 0.33 states per eV and atom, with root-mean-square velocities of 2.14 and 2.08 × 10⁵ m/s. With one relaxation time, the current's spin polarisation is 3%, in favour of the minority spin."]}, "run_times": {"this_property": ["r²SCAN single point with band energies, 9 runs (14 atoms, 432 k-points, spin-polarised): from 22 s (bands at 64 k-points) to 45 s (bands at 320 k-points) on 16 vCPUs (AMD EPYC), summing to 5.7 min.", "BoltzTraP2, band interpolation and Boltzmann transport, 4 runs (14 atoms, 13 bands): from 5 s (64 irreducible k-points) to 13 s (1,166 irreducible k-points) on 4 vCPUs (AMD EPYC), summing to 30 s.", "Together these used 93 vCPU-minutes."]}}